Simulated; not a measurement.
{"material": "La(111) on V-ended V₃Si(001) (A15 structure)", "family": "metal films on silicides and a germanide", "design": {"metal": "La(111)", "substrate": "V3Si(001):V"}, "interface": "La(111) on V-ended V₃Si(001) (A15 structure)", "metal_structure": "fcc", "model": "A clean film on a clean face, at 0 K. It is strained to a common cell with at least six of its atoms to a layer, and never to a smaller one or a multiple of that, even where the two lattices match, so it usually meets the face at many different sites. The work of adhesion is the work to part them, or twice the metal's surface energy if that is less. The contact angle follows from it by the Young–Dupré equation.", "method": "r²SCAN+rVV10 with PAW at 450 eV, in the DFT code. The learned potential PET-MAD searched for the face's reconstruction and the film's placing, and DFT relaxed the lowest that it found, with the ceramic's lower half held and the film's outer layers rigid. There is no dipole correction. Each material's crystal and surface energy, and an insulator's band edges, were calculated once beforehand, and aren't among this design's timed runs.", "check_against_measurements": {"summary": "No measurement of wetting was found for these crystals, so the values are unchecked. On insulating oxides and halides, the same method's changes were 0.73 J/m² off, against 0.84 for predicting none.", "properties": {}}, "warnings": ["This face's ending names its highest atoms, or an ionic crystal's highest cation, which needn't make up its whole outer plane."], "work_of_adhesion_J_per_m2": 1.7, "work_to_part_J_per_m2": 2.7, "work_to_part_before_sides_relax_J_per_m2": 3.04, "work_to_part_by_PET_MAD_J_per_m2": 2.58, "given_back_as_sides_relax_J_per_m2": {"film": 0.28, "ceramic": 0.06}, "contact_angle_degrees": 0, "metal_surface_energy_J_per_m2": 0.85, "ceramic_surface_energy_mean_of_both_faces_J_per_m2": 2.97, "first_layer_above_highest_ceramic_atom_angstrom": 1.85, "first_layer_to_nearest_ceramic_atom": {"La–V": {"least_angstrom": 2.59, "mean_angstrom": 2.81, "film_atoms": 9, "film_atoms_near_the_least": 6, "near_means_within_angstrom": 0.35}, "La–Si": {"least_angstrom": 3.0, "mean_angstrom": 3.52, "film_atoms": 9, "film_atoms_near_the_least": 5, "near_means_within_angstrom": 0.35}}, "in_the_top_angstrom_of_a_cell_of_the_bare_face": "1 V", "area_angstrom2": 109.0, "film_principal_strains": [0.0306, -0.0083], "angle_as_laid_between_film_shortest_in_plane_bond_and_face_shortest_repeat_degrees": 15.9, "k_mesh": [4, 2, 1], "crystals": ["V₃Si is indexed in Pm-3n, with a = 4.668 Å, as DFT relaxed it. It started from the Crystallography Open Database's entry 2300555, which PET-MAD relaxed first."], "structure_relaxed_by_PET_MAD": {"cell_angstrom": [[4.668, 4.668, 0.0], [-9.337, 14.005, 0.0], [0.0, 0.0, 29.903]], "elements": ["V", "V", "V", "V", "V", "V", "V", "V", "V", "V", "Si", "Si", "Si", "Si", "Si", "V", "V", "V", "V", "V", "V", "V", "V", "V", "V", "V", "V", "V", "V", "V", "Si", "Si", "Si", "Si", "Si", "V", "V", "V", "V", "V", "V", "V", "V", "V", "V", "V", "V", "V", "V", "V", "Si", "Si", "Si", "Si", "Si", "V", "V", "V", "V", "V", "V", "V", "V", "V", "V", "V", "V", "V", "V", "V", "Si", "Si", "Si", "Si", "Si", "V", "V", "V", "V", "V", "La", "La", "La", "La", "La", "La", "La", "La", "La", "La", "La", "La", "La", "La", "La", "La", "La", "La", "La", "La", "La", "La", "La", "La", "La", "La", "La", "La", "La", "La", "La", "La", "La", "La", "La", "La"], "positions_angstrom": [[-2.335, 12.852, 5.627], [-7.003, 12.852, 5.627], [2.333, 3.515, 5.627], [-2.335, 3.515, 5.627], [-2.335, 8.184, 5.627], [-2.335, 10.489, 5.628], [-2.335, 15.158, 5.628], [-7.004, 15.158, 5.628], [2.333, 5.821, 5.628], [-2.335, 5.821, 5.628], [-4.669, 9.337, 5.5], [-4.669, 14.005, 5.5], [4.667, 4.668, 5.5], [-0.001, 4.668, 5.5], [-0.001, 9.337, 5.5], [-4.67, 11.671, 6.493], [-4.67, 16.34, 6.493], [-0.001, 2.334, 6.493], [-0.001, 7.003, 6.493], [-0.001, 11.671, 6.493], [-3.498, 9.337, 7.821], [-3.498, 14.005, 7.821], [-8.166, 14.005, 7.821], [1.17, 4.668, 7.821], [1.17, 9.337, 7.821], [-1.171, 9.336, 7.821], [-5.84, 9.336, 7.821], [-5.84, 14.005, 7.821], [3.497, 4.668, 7.821], [-1.171, 4.668, 7.821], [-2.335, 11.671, 7.857], [-7.003, 11.671, 7.857], [2.334, 2.334, 7.857], [2.334, 7.002, 7.857], [-2.335, 7.002, 7.857], [-4.668, 11.671, 8.978], [-4.668, 16.34, 8.978], [0.0, 2.334, 8.978], [-0.0, 7.003, 8.978], [-4.668, 7.003, 8.978], [-2.338, 12.842, 10.156], [-7.0, 12.831, 10.175], [2.331, 3.516, 10.145], [-2.334, 3.493, 10.188], [-2.336, 8.174, 10.151], [-2.339, 10.498, 10.153], [-7.008, 10.509, 10.182], [-7.006, 15.159, 10.146], [2.327, 5.845, 10.181], [-2.337, 5.827, 10.154], [-4.666, 9.34, 10.144], [-4.673, 14.001, 10.163], [-0.002, 0.001, 10.141], [-0.003, 4.671, 10.165], [-0.011, 9.333, 10.143], [-4.685, 11.669, 11.392], [-4.65, 16.34, 11.38], [-0.022, 2.338, 11.39], [0.016, 7.007, 11.387], [-4.672, 7.002, 11.37], [-3.56, 9.346, 12.509], [-3.529, 13.966, 12.495], [-8.221, 14.053, 12.461], [1.129, 4.644, 12.518], [1.143, 9.368, 12.414], [-1.108, 9.321, 12.507], [-5.817, 9.31, 12.416], [-5.798, 14.03, 12.516], [3.551, 4.635, 12.45], [-1.143, 4.709, 12.503], [-2.339, 11.644, 12.446], [-7.002, 11.673, 12.547], [2.331, 2.338, 12.41], [2.333, 7.007, 12.564], [-2.338, 7.028, 12.437], [-4.668, 11.738, 13.637], [-4.706, 16.303, 13.587], [0.041, 2.383, 13.622], [-0.009, 6.904, 13.633], [-4.669, 7.002, 13.597], [-0.272, 4.719, 15.78], [3.058, 5.641, 15.35], [2.373, 2.246, 15.404], [-2.571, 7.396, 15.436], [0.858, 8.605, 15.403], [-5.507, 9.988, 15.415], [-2.07, 11.171, 15.424], [-3.159, 17.574, 15.367], [-4.456, 13.827, 15.724], [1.545, 5.369, 18.637], [0.461, 1.77, 18.357], [4.103, 2.73, 18.585], [-1.148, 7.962, 18.666], [-2.145, 4.403, 18.437], [-3.632, 10.55, 18.674], [-0.089, 11.58, 18.047], [-6.309, 13.235, 18.603], [-2.597, 14.214, 18.41], [1.387, 7.389, 21.383], [0.35, 3.758, 21.383], [-0.688, 0.127, 21.383], [-1.206, 9.983, 21.383], [-2.244, 6.352, 21.383], [-3.8, 12.576, 21.383], [-4.837, 8.945, 21.383], [-6.393, 15.17, 21.383], [-7.431, 11.539, 21.383], [-1.725, 4.277, 24.403], [1.906, 5.314, 24.403], [0.868, 1.683, 24.403], [-4.319, 6.87, 24.403], [-0.688, 7.908, 24.403], [-6.912, 9.464, 24.403], [-3.281, 10.501, 24.403], [-4.837, 16.726, 24.403], [-5.875, 13.095, 24.403]]}, "structure_relaxed_by_DFT": {"cell_angstrom": [[4.668, 4.668, 0.0], [-9.337, 14.005, 0.0], [0.0, 0.0, 29.903]], "elements": ["V", "V", "V", "V", "V", "V", "V", "V", "V", "V", "Si", "Si", "Si", "Si", "Si", "V", "V", "V", "V", "V", "V", "V", "V", "V", "V", "V", "V", "V", "V", "V", "Si", "Si", "Si", "Si", "Si", "V", "V", "V", "V", "V", "V", "V", "V", "V", "V", "V", "V", "V", "V", "V", "Si", "Si", "Si", "Si", "Si", "V", "V", "V", "V", "V", "V", "V", "V", "V", "V", "V", "V", "V", "V", "V", "Si", "Si", "Si", "Si", "Si", "V", "V", "V", "V", "V", "La", "La", "La", "La", "La", "La", "La", "La", "La", "La", "La", "La", "La", "La", "La", "La", "La", "La", "La", "La", "La", "La", "La", "La", "La", "La", "La", "La", "La", "La", "La", "La", "La", "La", "La", "La"], "positions_angstrom": [[-2.335, 12.852, 5.627], [-7.003, 12.852, 5.627], [2.333, 3.515, 5.627], [-2.335, 3.515, 5.627], [-2.335, 8.184, 5.627], [-2.335, 10.489, 5.628], [-2.335, 15.158, 5.628], [-7.004, 15.158, 5.628], [2.333, 5.821, 5.628], [-2.335, 5.821, 5.628], [-4.669, 9.337, 5.5], [-4.669, 14.005, 5.5], [4.667, 4.668, 5.5], [-0.001, 4.668, 5.5], [-0.001, 9.337, 5.5], [-4.67, 11.671, 6.493], [-4.67, 16.34, 6.493], [-0.001, 2.334, 6.493], [-0.001, 7.003, 6.493], [-0.001, 11.671, 6.493], [-3.498, 9.337, 7.821], [-3.498, 14.005, 7.821], [-8.166, 14.005, 7.821], [1.17, 4.668, 7.821], [1.17, 9.337, 7.821], [-1.171, 9.336, 7.821], [-5.84, 9.336, 7.821], [-5.84, 14.005, 7.821], [3.497, 4.668, 7.821], [-1.171, 4.668, 7.821], [-2.335, 11.671, 7.857], [-7.003, 11.671, 7.857], [2.334, 2.334, 7.857], [2.334, 7.002, 7.857], [-2.335, 7.002, 7.857], [-4.668, 11.671, 8.978], [-4.668, 16.34, 8.978], [0.0, 2.334, 8.978], [0.0, 7.003, 8.978], [-4.668, 7.003, 8.978], [-2.342, 12.841, 10.135], [-7.005, 12.832, 10.152], [2.327, 3.502, 10.139], [-2.338, 3.501, 10.151], [-2.339, 8.165, 10.134], [-2.339, 10.509, 10.132], [-7.006, 10.512, 10.155], [-6.997, 15.177, 10.141], [2.334, 5.848, 10.152], [-2.332, 5.837, 10.136], [-4.659, 9.337, 10.122], [-4.673, 14.008, 10.162], [-0.001, 0.003, 10.115], [0.004, 4.671, 10.162], [-0.018, 9.339, 10.119], [-4.687, 11.635, 11.35], [-4.66, 16.385, 11.355], [-0.017, 2.296, 11.355], [0.001, 7.042, 11.353], [-4.673, 7.004, 11.334], [-3.559, 9.358, 12.502], [-3.528, 13.974, 12.512], [-8.202, 14.064, 12.422], [1.127, 4.661, 12.532], [1.144, 9.382, 12.37], [-1.129, 9.32, 12.501], [-5.818, 9.288, 12.387], [-5.808, 14.035, 12.527], [3.53, 4.628, 12.421], [-1.15, 4.706, 12.507], [-2.334, 11.641, 12.401], [-7.008, 11.671, 12.5], [2.328, 2.343, 12.415], [2.325, 7.013, 12.488], [-2.354, 7.036, 12.416], [-4.655, 11.792, 13.577], [-4.708, 16.191, 13.598], [0.022, 2.536, 13.599], [-0.027, 6.902, 13.587], [-4.69, 6.981, 13.576], [-0.198, 4.839, 15.831], [3.145, 5.818, 15.299], [2.326, 2.362, 15.428], [-2.512, 7.612, 15.392], [0.896, 8.643, 15.285], [-5.6, 10.124, 15.321], [-2.177, 11.343, 15.383], [-3.233, 17.592, 15.313], [-4.513, 13.891, 15.796], [1.589, 5.397, 18.524], [0.424, 1.67, 18.539], [4.2, 2.813, 18.543], [-0.984, 8.039, 18.593], [-2.228, 4.369, 18.584], [-3.691, 10.472, 18.602], [-0.028, 11.567, 18.157], [-6.398, 13.157, 18.514], [-2.562, 14.216, 18.612], [1.434, 7.302, 21.555], [0.396, 3.671, 21.555], [-0.641, 0.04, 21.555], [-1.16, 9.896, 21.555], [-2.197, 6.265, 21.555], [-3.753, 12.489, 21.555], [-4.791, 8.858, 21.555], [-6.347, 15.083, 21.555], [-7.384, 11.452, 21.555], [-1.678, 4.19, 24.574], [1.952, 5.227, 24.574], [0.915, 1.596, 24.574], [-4.272, 6.783, 24.574], [-0.641, 7.821, 24.574], [-6.866, 9.377, 24.574], [-3.235, 10.414, 24.574], [-4.791, 16.639, 24.574], [-5.828, 13.008, 24.574]]}, "work_of_adhesion_is_capped": "The calculated work to part is larger than the metal's own work of cohesion, so the work of adhesion is the latter. The work to part is the interface's, and a margin of under about 0.1 J/m² doesn't settle which would break first.", "run_times": ["search of a film's placings with PET-MAD (116 atoms): 128 s on 16 vCPUs (AMD EPYC).", "r²SCAN+rVV10 relaxation of a slab, 5 runs (36 to 116 atoms): 57 to 841 s each on 16 vCPUs (AMD EPYC, Intel Xeon)."]}